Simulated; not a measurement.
{"formula": "Rb2KMnF6", "space_group": "I4/m", "property": "magnetic ground state among collinear orders", "method": {"name": "r²SCAN+U (U = 1.7 eV on Mn)", "program": "dft", "known_error": "On oxides and halides with a U in our tests, it told rightly whether a magnet has a net moment or is an antiferromagnet in 158 of 184, missed measured ordered moments by 0.3 μB on average, and gave an order to 10 of 11 that really have none. Its competing phases and elements may have used any of our builds. Put on one zero, their energies agreed within 0.13 meV per atom in nine of ten, but about one magnetic run in fifty ended in another state."}, "notes": ["The moments are spins alone, and a site's is that within a sphere whose radius is about 0.4 of its atom's shortest bond.", "A label such as F1 counts that element's sites, in the structure's order.", "In our tests on five chlorides and bromides, the gap in r²SCAN with a U was up to 1.5 eV too narrow. We have tested no fluoride, whose gap may be several eV too narrow."], "caution": "Some of these results are doubtful; see the notes after them.", "structure": {"cell": {"a": 6.094, "c": 9.303}, "sites": [["Rb", "4d", 0, 0.5, 0.25], ["K", "2a", 0, 0, 0], ["Mn", "2b", 0, 0, 0.5], ["F", "4e", 0, 0, 0.2734], ["F", "8h", 0.2371, 0.3421, 0]], "relaxed_in": "r²SCAN+U (U = 1.7 eV on Mn)", "starting_structure": "a calculated one from the Open Quantum Materials Database"}, "values": {"magnetic_order": "ferromagnetic", "kind_of_order_is_decided_in_this_method": false, "net_moment_μB_per_formula_unit": 4.0, "magnetisation_T": 0.27, "site_moments_μB": {"Mn": 3.3, "F1": 0.06}}, "ground_state": {"method": "r²SCAN+U", "program": "dft", "energy_above_hull_meV_per_atom": 0}, "notes_on_the_results": {"notes": ["The lowest orders that were compared lie within 1 meV per magnetic atom of each other, so in this method the crystal would order only below about 10 K, if at all, unless other pairs of spins couple more strongly.", "The magnetic order is undecided, since the lowest states are too close to rank with confidence. One of them has opposed spins and no net moment, and the values are for another.", "This is the lowest state found from four collinear starts. With the full k-points, and relaxed only where that promised a gain, the best other state, in which the share of Mn–Mn pairs that are opposed is half at 6.09 Å and half at 6.34 Å, lies within 0.1 meV per Mn of it. The gap depends on the order: in r²SCAN+U and on the same k-points, another state, with opposed spins and no net moment, has a gap that is 0.11 eV wider.", "The electrons with a U may settle in several states, and this is the lowest that a search found in this cell."]}}